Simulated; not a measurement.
{"formula": "BiMn(AsO4)2", "space_group": "I-4m2", "property": "plasma frequency and Fermi velocity", "method": {"name": "r²SCAN+U (U = 1.7 eV on Mn)", "program": "The DFT code and BoltzTraP2 26.3.1", "known_error": "In our tests on 28 metals, its plasma frequencies missed the measured ones by 13% in the median and were mostly too high, most of all in the magnets Fe and FeSn, at 1.7 and 2.6 times the measured."}, "notes": ["BoltzTraP2 interpolated the bands from 349 irreducible k-points. The sums over the Fermi surface are at 300 K, without spin–orbit coupling. The plasma frequency is Drude's, unscreened. All electrons are taken to have one mean free path λ, which isn't calculated. Correlations that make electrons heavier are left out.", "These figures depend on the U, and this method can leave a real Mott insulator metallic.", "These are the figures of the magnetic order that is given, and can change much with that order.", "The remaining notes are on the crystal's structure and ground state.", "r²SCAN+U can choose the wrong magnetic order, or give one to a crystal that really has none."], "caution": "The crystal's structure or ground state is in some doubt; see the notes after the results.", "values": {"plasma_frequency_eV": 2.19, "rms_fermi_velocity_1e5_m_per_s": 2.69, "resistivity_times_mean_free_path_1e-16_ohm_m2": 29.3, "lowest_plasma_frequency_eV": 0.42, "highest_plasma_frequency_eV": 2.67, "resistivity_times_mean_free_path_along_best_axis_1e-16_ohm_m2": 19.8, "resistivity_times_mean_free_path_along_worst_axis_1e-16_ohm_m2": 613, "spin_polarisation_of_current_percent": 14}, "structure": {"cell": {"a": 6.959, "c": 6.299}, "sites": [["Bi", "2a", 0, 0, 0], ["Mn", "2c", 0, 0.5, 0.25], ["As", "2b", 0, 0, 0.5], ["As", "2d", 0, 0.5, 0.75], ["O", "8i", 0.1856, 0, 0.6756], ["O", "8i", 0.3211, 0, 0.0685]], "relaxed_in": "r²SCAN+U (U = 1.7 eV on Mn)", "starting_structure": "a calculated one from the Alexandria database"}, "ground_state": {"method": "r²SCAN+U", "program": "dft", "energy_above_hull_meV_per_atom": 146, "magnetic_order": "ferromagnetic", "kind_of_order_is_decided_in_this_method": false}, "notes_on_the_results": {"notes": ["The plasma frequency is 2.67 eV in the ab plane and 0.42 along c, with a root mean square of 2.19.", "The resistivity times λ is 19.8 × 10⁻¹⁶ Ω m² in the ab plane and 613 along c, with a harmonic mean of 29.3.", "The mean plasma frequency is 1.66 eV for the majority spin and 1.43 eV for the minority spin, which add in squares. In these sums the two spins have 0.22 and 0.10 states per eV and atom, with root-mean-square velocities of 2.47 and 3.10 × 10⁵ m/s. With one relaxation time, the current's spin polarisation is 14%, in favour of the majority spin.", "The remaining notes are on the crystal's structure and ground state.", "The magnetic order is undecided, since the lowest states are too close to rank with confidence.", "The ground state's Fermi level lies about 0.5 eV below a gap of about 3.5 eV, with 1 hole between them for every 12 atoms.", "The crystal comes out as a metal with its U, which suits insulators: a U favours moments, and an order of charges or orbitals that would open a gap can be missed."]}, "run_times": {"this_property": ["r²SCAN+U single point with band energies, 5 runs (12 atoms, 576 k-points, spin-polarised): from 16 s (bands at 59 k-points) to 53 s (bands at 320 k-points) on 16 vCPUs (AMD EPYC), summing to 3.2 min.", "BoltzTraP2, band interpolation and Boltzmann transport, 3 runs (12 atoms, 4 bands): from 3 s (59 irreducible k-points) to 4 s (349 irreducible k-points) on 4 vCPUs (AMD EPYC), summing to 10 s.", "Together these used 51 vCPU-minutes."]}}